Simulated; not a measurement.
{"material": "amorphous Sb₃₃Se₃₆Te₃₁", "nominal_atomic_percent": {"Sb": 33.0, "Se": 36.0, "Te": 31.0}, "how_its_cells_were_made": "A learned potential (a NEP) cooled 6 melts of about 100 atoms (starting temperature 1200 K) at 0.7 K/ps, under 0.3 GPa, and another, PET-MAD, annealed them. VASP, in r²SCAN+rVV10 without spin, then relaxed each glass's atoms and volume at 0 K. The melts were cooled under a load, which was chosen to bring six trial glasses near their measured densities. So fast a quench leaves more disorder than a real glass has, and the composition may really crystallise or unmix.", "cell": "Number 6 of 6. One cell's values scatter about the glass's.", "atoms_in_the_cell": {"Sb": 34, "Se": 37, "Te": 32}, "structure": {"method": "A learned potential's quench, last relaxed in r²SCAN+rVV10 by our DFT code.", "cubic_cell_side_angstrom": 15.044, "positions_angstrom": {"Sb": [[4.63, 1.47, 10.19], [6.62, 3.93, 14.73], [11.12, 8.21, 6.49], [13.82, 2.31, 5.23], [14.52, 14.04, 2.76], [10.33, 12.17, 11.37], [7.86, 9.42, 10.01], [10.02, 8.54, 2.72], [5.9, 7.25, 1.7], [10.1, 1.25, 1.91], [2.98, 5.53, 14.9], [10.3, 2.03, 6.11], [0.21, 1.99, 14.03], [6.03, 12.54, 7.75], [12.25, 7.4, 14.18], [1.9, 13.68, 10.87], [3.71, 6.43, 8.97], [12.35, 14.43, 8.92], [5.58, 10.3, 4.18], [8.47, 0.3, 9.14], [2.07, 14.72, 5.56], [13.08, 10.48, 1.89], [11.67, 3.64, 13.5], [2.01, 2.9, 2.73], [0.19, 1.79, 9.89], [1.22, 5.52, 6.37], [10.96, 12.92, 0.08], [6.4, 3.3, 7.32], [5.84, 7.31, 12.51], [2.07, 11.04, 1.9], [7.48, 6.17, 6.43], [0.12, 12.01, 7.57], [4.11, 10.64, 10.81], [6.73, 13.97, 4.46]], "Se": [[2.51, 2.52, 0.1], [10.64, 0.3, 10.62], [2.25, 12.15, 6.11], [1.25, 11.32, 9.84], [8.31, 13.51, 2.41], [3.73, 4.9, 5.69], [12.47, 2.48, 7.56], [1.85, 1.95, 11.88], [3.44, 7.6, 11.29], [7.63, 11.77, 5.71], [1.84, 0.14, 8.69], [9.68, 14.68, 6.87], [9.94, 9.62, 11.67], [11.65, 0.4, 15.02], [13.95, 14.88, 11.01], [7.71, 6.3, 15.03], [4.75, 4.67, 13.02], [12.36, 12.29, 13.05], [4.52, 4.71, 1.74], [5.53, 0.88, 7.76], [3.24, 9.21, 3.22], [8.48, 8.55, 6.22], [14.83, 11.45, 3.61], [12.82, 8.15, 3.04], [6.4, 10.17, 12.09], [11.54, 0.54, 3.97], [10.73, 5.93, 12.67], [1.65, 4.85, 8.96], [12.19, 11.8, 9.42], [14.51, 14.63, 5.58], [7.95, 12.64, 9.47], [1.26, 2.75, 5.93], [4.17, 7.98, 14.91], [1.98, 14.67, 2.9], [4.55, 13.31, 10.6], [7.44, 6.87, 10.33], [4.69, 12.65, 3.51]], "Te": [[0.23, 13.64, 14.87], [0.01, 7.26, 10.74], [14.33, 4.68, 13.63], [8.32, 3.24, 12.44], [0.95, 10.13, 13.06], [5.57, 4.17, 9.91], [13.39, 5.78, 9.0], [5.15, 9.91, 8.23], [14.52, 9.31, 6.96], [2.08, 8.33, 7.07], [12.7, 5.12, 4.84], [7.05, 14.78, 0.52], [13.64, 5.11, 2.26], [7.22, 9.92, 1.84], [5.52, 1.35, 2.65], [6.84, 0.93, 12.1], [1.34, 5.74, 2.79], [0.4, 9.05, 0.53], [11.37, 11.06, 6.62], [8.26, 5.12, 3.84], [9.0, 3.34, 8.44], [7.63, 2.44, 4.19], [11.04, 7.14, 9.09], [8.42, 12.77, 13.9], [13.29, 9.0, 11.95], [10.74, 4.01, 1.14], [14.33, 2.26, 2.07], [4.98, 7.16, 5.48], [3.54, 11.16, 14.2], [2.92, 13.85, 14.33], [10.64, 11.11, 3.77], [10.22, 9.25, 15.01]]}}, "density": {"method": "The volume that VASP's r²SCAN+rVV10 gave after the learned potential's quench.", "known_error": "It was about 4% under the measured density in 32 chalcogenide glasses and films.", "g_per_cm3": 5.44}, "thermal_conductivity": {"method": "Calculated by the harmonic theory of Allen and Feldman, in r²SCAN+rVV10 without spin, by our plane-wave PAW DFT code. That relaxed the cell's atoms again at its volume, to 0.003 eV/Å, and found its force constants by perturbation theory, at 300 eV and Γ. They were interpolated to 4×4×4 wavevectors, with the long-ranged forces of the Born charges. A mode's diffusivity sums its couplings to the others by the heat flux, and we gave that sum's delta function a Gaussian's standard deviation of 0.29 meV, which is four spacings of the lower half of the modes. The modes have Bose–Einstein statistics, and the structure is frozen at every temperature. Anharmonicity, the long free paths of sound waves, any electrons' heat and a film's interfaces are left out.", "known_error": "It usually reads low, and it failed its check on changes. For about 35 chalcogenide glasses and films at room temperature, it gave a median of about 0.75 of the measured value, and 0.6 to 1.15 for eight in ten. Most bulk selenides read about 0.7, as did Ge₂Sb₂Te₅, the best-measured film, while one laboratory's films and two Te-rich glasses mostly read high. It followed the changes among bulk Ge–Ga–Se glasses, but among like tellurides it did worse than assuming none. Other temperatures are unchecked, and many such glasses soften or crystallise below 600 K.", "cautions": ["Some of these results are doubtful; see the notes after them."], "at_300_k_w_per_m_k": 0.168, "along_x_y_and_z_at_300_k_w_per_m_k": [0.166, 0.171, 0.167], "by_temperature_w_per_m_k": {"100 K": 0.154, "150 K": 0.162, "200 K": 0.166, "250 K": 0.167, "300 K": 0.168, "400 K": 0.169, "500 K": 0.169, "600 K": 0.169}, "notes_on_the_results": {"cautions": ["In this cell, some interpolated modes away from Γ are imaginary, and are left out."]}}, "run_times": ["r²SCAN+rVV10 relaxation, perturbation theory with a field and Allen–Feldman sums in our DFT code (103 atoms): 3,336 s on 16 vCPUs (AMD EPYC)."]}